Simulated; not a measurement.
{"formula": "AgMn4Se8", "space_group": "F-43m", "property": "orbital make-up of the electronic states", "method": {"name": "r²SCAN, with Löwdin's projections of the states", "program": "our DFT code", "known_error": "In our tests on 61 crystals, our DFT code and VASP agreed within 0.05 eV on a centre and 1 point on a share nine times in ten, but another choice of orbitals often changes a share by 10 to 60% of itself, and typically moves a centre by 0.1 eV, or by 0.3 for an early metal's d and 0.7 for a metal's p."}, "notes": ["Our DFT code projects the states on free atoms' orbitals, made orthogonal by Löwdin's method, and our own script averages over energy, so counts and shares are approximate.", "A shell's centre is the mean energy of the middle 80% of its filled states, over all its element's atoms, and its marks are the means around their 10% and 90% points. Its count includes its share of the bonds, so a formally empty shell has one too.", "Energies are from the Fermi level, and states are counted down to −12 eV, or −17 for Se 4p. A shell may have gaps between its marks, so its centre is a mean and needn't be a level. Weight in a distant band can pull a mark far out, and the centre too.", "Densities of states are of both spins, and are converged to about 5%, except beside narrow peaks and in dips. Those at the Fermi level are averaged over about 0.1 eV, so beside a steep edge they take in its tail.", "The rest of the states lies in shells that aren't named, such as most elements' outer s, or in no orbital, as between the atoms. Most metals' empty p shells aren't projected on, so their neighbours' counts and shares take in part of that weight.", "These states are calculated without spin–orbit coupling, which would split Se 4p.", "The remaining notes are on the crystal's structure and ground state.", "Without a U, r²SCAN can turn an insulating sulfide or selenide with moments into a metal, as r²SCAN did GaV₄S₈ in our tests, though most such metals had no gap in HSE06 either.", "r²SCAN can give a metal moments that are too large, or that the real one lacks, and can choose the wrong order."], "values": {"filled_shells": {"Ag 4d": {"electrons_per_atom": 9.7, "centre_eV": -4.3, "lower_mark_eV": -5.5, "upper_mark_eV": -2.3}, "Mn 3d": {"electrons_per_atom": 5.3, "centre_eV": -3.68, "lower_mark_eV": -4.9, "upper_mark_eV": -2.1}, "Se 4p": {"electrons_per_atom": 4.6, "centre_eV": -3.23, "lower_mark_eV": -5.4, "upper_mark_eV": -1.1}}, "states_at_the_fermi_level_per_eV_per_atom": 0.4, "mean_states_per_eV_per_atom_in_ranges_from_the_fermi_level": {"−1.5 to 0 eV": 0.37, "−0.3 to 0 eV": 0.32, "0 to 0.3 eV": 0.39, "0 to 1.5 eV": 0.64}, "shares_at_the_fermi_level_percent": {"Se 4p": 68, "Mn 3d": 25, "Ag 4d": 2, "the rest": 5}, "states_at_the_fermi_level_per_eV_per_atom_of_its_element": {"Ag 4d": 0.1, "Mn 3d": 0.32, "Se 4p": 0.44}}, "structure": {"cell": {"a": 10.523}, "sites": [["Ag", "4a", 0, 0, 0], ["Mn", "16e", 0.3791, 0.3791, 0.3791], ["Se", "16e", 0.1388, 0.1388, 0.1388], ["Se", "16e", 0.6177, 0.6177, 0.6177]], "relaxed_in": "r²SCAN", "starting_structure": "a calculated one from the Alexandria database"}, "ground_state": {"method": "r²SCAN", "program": "our DFT code", "energy_above_hull_meV_per_atom": 14, "magnetic_order": "ferromagnetic"}, "notes_on_the_results": {"notes": ["Within 1.5 eV of the Fermi level the density of states, per eV and atom and averaged over about 0.1 eV, is highest (1.10) at +1.45 eV. Within 1.5 eV of the Fermi level it is lowest (0.25) at −0.40 eV."]}, "run_times": {"this_property": ["Our DFT code, r²SCAN single point with density of states (13 atoms, 6×6×6 k-mesh, 11×11×11 k-mesh for the density of states, spin-polarised): 39 s on 16 vCPUs (AMD EPYC)."]}}